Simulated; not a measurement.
{"formula": "MgZnSeS", "space_group": "R3m", "property": "vacancy", "of": {"defect": "Zn vacancy", "charge": 0}, "method": {"name": "r²SCAN supercell, relaxed in a fixed cell", "program": "dft", "known_error": "In 25 pure metals the vacancy's energy was 0.3 eV from the measured one on average and up to 1.1 eV off, and five vacancies other than O's in compounds with a gap were 0.2 to 1.1 eV too low; no alloy or metallic compound was checked, and of magnetic compounds only two oxides, whose O vacancies were 0.3 and 0.9 eV too high."}, "notes": ["It is in a supercell of 64 atoms that repeats every 11.3 Å.", "In the compound the chemical potential of Zn is at most its element's, and wherever it is lower, the vacancy costs less by as much.", "Only the neutral defect was calculated, though in a crystal with a gap a charged one may cost less.", "The remaining notes are on the crystal's structure and ground state.", "The gap in r²SCAN is typically 20 to 30% too narrow, by our tests."], "caution": "Some of these results are doubtful; see the notes after them.", "structure": {"cell": {"a": 4.011, "c": 19.619}, "sites": [["Mg", "3a", 0, 0, 0], ["Zn", "3a", 0, 0, 0.4923], ["Se", "3a", 0, 0, 0.8683], ["S", "3a", 0, 0, 0.3731]], "relaxed_in": "r²SCAN", "starting_structure": "a calculated one from the Alexandria database"}, "values": {"formation_energy_with_its_atom_put_in_its_element_eV": 4.27, "element_as": "hcp Zn (space group P6_3/mmc)", "change_of_net_moment_muB": 0.0}, "ground_state": {"method": "r²SCAN", "program": "dft", "energy_above_hull_meV_per_atom": 26, "magnetic_order": "none"}, "notes_on_the_results": {"notes": ["With no atom moved, it would take 4.46 eV in a run without spin, and perhaps far less with spin.", "Relaxing moves the nearest atoms: 1 S by 0.06 Å outwards; 3 Se by 0.04 to 0.52 Å inwards. The only distance that shortens by 0.4 Å or more, to under 3.6 Å, is Se–Se, from 4.01 to 2.43 Å.", "The crystal's gap in r²SCAN is 2.53 eV, and the vacancy leaves 2.0 empty states in it, about 1.9 eV above the valence band. Its filled levels lie up to about 0.2 eV above the valence band.", "A learned potential (PET-OMat) gave DFT its first guess, and found no other low minimum by pushing the atoms around this vacancy. Two further starting structures for DFT had a new bond between two of the vacancy's anions. One of those gave the lowest form. Also relaxed: the same site from its first guess, 0.01 eV higher (its largest move is Mg's 0.07 Å); the same site from a starting structure with bonded anions, 0.42 eV higher (its largest move is Se's 1.03 Å and its shortest new contact is S–Se at 2.31 Å)."]}, "run_times": {"this_property": ["The learned potential PET-OMat, relaxations of a supercell with a vacancy (63 atoms, 1 defect position): 30 s on 16 vCPUs (AMD EPYC).", "r²SCAN relaxation in a fixed cell, 5 runs (4 k-points): from 17 s (63 atoms, 5 steps) to 34 s (63 atoms, 9 steps) on 16 vCPUs (AMD EPYC), summing to 2.0 min.", "r²SCAN single point, 11 runs (63 atoms): from 17 s (4 k-points, spin-polarised) to 60 s (3×3×3 k-mesh, spin-polarised) on 16 vCPUs (AMD EPYC), summing to 5.1 min.", "r²SCAN single point, 3 runs: from 5 s (4 atoms, 64 k-points) to 27 s (63 atoms, 4 k-points) on 4 vCPUs (AMD EPYC), summing to 40 s.", "Together these used 2.1 vCPU-hours.", "Its runs, timed or not, include those on the perfect crystal, but not any shared ones behind its element's energy."]}}